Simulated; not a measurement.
{"formula": "TiV2Ga2", "space_group": "P4/mbm", "property": "magnetic ordering temperature, exchange couplings and magnons", "method": {"name": "r²SCAN linear response, with a classical Monte Carlo", "program": "The DFT code and UppASD 6.0.2"}, "notes": ["The spins are turned slightly, with all the electrons free to relax, and the energy is mapped on E = −Σ J e·e over pairs of unit vectors, so a positive J favours parallel spins.", "The model leaves out anisotropy, which can hold a collinear order against a small gain.", "The Curie–Weiss temperature is much rougher than an ordering temperature, and can have the wrong sign where couplings compete.", "A coupling's neighbours are the number of such pairs that an atom of its first site has, on average.", "The remaining notes are on the crystal's structure and ground state.", "r²SCAN can give a metal moments that are too large, or that the real one lacks, and can choose the wrong order."], "caution": "Some of these results are doubtful; see the notes after them.", "structure": {"cell": {"a": 6.797, "c": 3.268}, "sites": [["Ti", "2a", 0, 0, 0], ["V", "4h", 0.1733, 0.6733, 0.5], ["Ga", "4g", 0.372, 0.872, 0]], "relaxed_in": "r²SCAN", "starting_structure": "a calculated one from the Alexandria database"}, "values": {"neel_temperature_K": null, "mean_field_temperature_K": null, "curie_weiss_temperature_K": 13, "model_keeps_the_order": false, "magnon_bandwidth_meV": null, "mean_spins_with_what_they_induce_μB": {"V": 1.08}, "chief_couplings": [{"pair": "V–V", "distance_Å": 3.27, "neighbours": 2, "spins": "parallel", "J_meV": 30.7}, {"pair": "V–V", "distance_Å": 3.33, "neighbours": 1, "spins": "opposed", "J_meV": -59.2}, {"pair": "V–V", "distance_Å": 3.56, "neighbours": 2, "spins": "opposed", "J_meV": -20.0}, {"pair": "V–V", "distance_Å": 3.56, "neighbours": 2, "spins": "parallel", "J_meV": -12.5}, {"pair": "V–V", "distance_Å": 4.67, "neighbours": 2, "spins": "opposed", "J_meV": 13.3}, {"pair": "V–V", "distance_Å": 4.83, "neighbours": 4, "spins": "parallel", "J_meV": 6.3}, {"pair": "V–V", "distance_Å": 4.83, "neighbours": 4, "spins": "opposed", "J_meV": 1.7}, {"pair": "V–V", "distance_Å": 5.03, "neighbours": 1, "spins": "parallel", "J_meV": 9.1}, {"pair": "V–V", "distance_Å": 5.03, "neighbours": 1, "spins": "parallel", "J_meV": 4.2}]}, "ground_state": {"method": "r²SCAN", "program": "dft", "energy_above_hull_meV_per_atom": 99, "magnetic_order": "antiferromagnetic"}, "notes_on_the_results": {"notes": ["In this calculation it is a metal. The moment on Ti (0.54 μB) counts as induced, and not as a spin. Induced moments are by Hirshfeld's partitioning.", "All of one atom's couplings add up to: V +141 meV. In such a sum each counts as positive where it favours this order. The model fades them out between 12 and 24 Å, and each sum is of the faded ones, though the chief couplings are given whole. Pairs that the crystal's symmetry relates have different couplings in this order, which no Heisenberg model on a rigid lattice would give. One cause may be that the order strains the cell, so that the pairs' lengths differ from those listed by up to 0.03 Å. The couplings are therefore averaged, and then add up to: V +116 meV. In the model, parallel spins lie 56 meV per spin above this order, with the structure held.", "Cooled in UppASD, the model ends in a spiral or canted state, 0.28 meV per spin below this order. That gain is 0.5% of the cooled state's energy. In that state the V–V pairs at 3.56 Å that are opposed in this order have a mean cosine of +0.99, and the V–V pairs at 3.56 Å that are parallel in this order have a mean cosine of −0.99. That is for the averaged couplings. With those that were calculated, a small turn lowers this order's energy.", "In a classical Monte Carlo (UppASD) the cooled state orders at 198 K, against 450 K in mean field. Since that state isn't the collinear order that was calculated, neither of its temperatures is given as a value. Couplings from small turns may not hold so far from the calculated order, so they suggest only that turning some spins would lower it. Moments this small change their size as they turn, which the model leaves out, so the temperatures may be wrong by a factor of two or more.", "The response is on a k-mesh of 375 points, with a smearing of 0.1 eV.", "A metal's distant couplings converge slowly. In our test on 142 metals of up to 16 atoms, by the force theorem, a k-mesh 1.5 times as fine, with the couplings faded out by 36 Å, changed the mean-field temperature by a median 1%. It changed those stiffnesses and magnon speeds that we would give as values by a median 3%, and one in ten by over 14%, and it reversed the order's stability against small turns in 9 of the metals.", "The remaining notes are on the crystal's structure and ground state.", "In its magnetic order, a distortion shifts atoms by up to 0.02 Å, which is averaged out in the structure that is given."]}, "run_times": {"this_property": ["r²SCAN single point (20 atoms, 72 k-points, spin-polarised, light settings): 43 s on 4 vCPUs (Intel Xeon).", "r²SCAN single point with exchange couplings (20 atoms, 375 k-points, spin-polarised): 13 min on 16 vCPUs (Intel Xeon).", "UppASD, classical Heisenberg Monte Carlo temperature scan with the model's ground state (8 spins and 6,148 couplings per cell, supercells of some thousands of spins): 8.4 min on 4 vCPUs (AMD EPYC).", "Together these used 4.2 vCPU-hours."]}}